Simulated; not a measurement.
{"formula": "HgSiF6", "space_group": "R-3", "property": "effective masses", "method": {"name": "r²SCAN without spin–orbit coupling or phonons, as the bare bands' conductivity masses, averaged over each edge's carriers at 300 K", "program": "The DFT code and BoltzTraP2 26.3.1", "known_error": "We have no test on bands as narrow as its holes', whose masses depend strongly on the functional, and whose real carriers often hop as small polarons, while in our tests the electrons' masses of 12 semiconductors were 8% off HSE06's."}, "notes": ["A carrier's mass is the harmonic mean over directions.", "The distance to the next band is the least at one k-point, among the states within 0.1 eV of the edge.", "Spin–orbit coupling on its heavy atoms can change the masses markedly.", "Coordinates of k are in the reciprocal axes of the conventional cell.", "The remaining notes are on the crystal's structure and ground state.", "The gap of a halide in r²SCAN is typically 25 to 35% too narrow, by our tests."], "values": {"electron_mass_mₑ": 0.71, "electron_masses_by_direction_mₑ": {"in the ab plane": 0.74, "along c": 0.67}, "electron_density_of_states_mass_mₑ": 0.7, "effective_density_of_conduction_states_at_300_K_per_cm3": 1.5e+19, "conduction_bottom_at": "Γ", "distance_to_the_next_conduction_band_eV": "over 5", "hole_mass_mₑ": 3.5, "hole_masses_by_direction_mₑ": {"in the ab plane": 3.4, "along c": 3.6}, "hole_density_of_states_mass_mₑ": 8.1, "effective_density_of_valence_states_at_300_K_per_cm3": 5.8e+20, "valence_top_at": "zone-boundary point k = (0, 0.5, 1)", "distance_to_the_next_valence_band_eV": 0.13}, "structure": {"cell": {"a": 5.008, "c": 13.777}, "sites": [["Hg", "3a", 0, 0, 0], ["Si", "3b", 0, 0, 0.5], ["F", "18f", -0.0213, 0.2652, 0.5709]], "relaxed_in": "r²SCAN", "starting_structure": "a calculated one, made by putting other elements into a structure from the Materials Project or the Crystallography Open Database and relaxing it with the learned potential PET-OMat"}, "ground_state": {"method": "r²SCAN", "program": "dft", "energy_above_hull_meV_per_atom": 0, "magnetic_order": "none"}, "notes_on_the_results": {"notes": ["Electrons, whose edge lies at Γ: 0.74 mₑ in the ab plane and 0.67 along c, with a harmonic mean of 0.71. Their density-of-states mass, with all bands and valleys, is 0.70 mₑ. At the edge's own wavevector, the next band lies 7.57 eV higher. Among the states within 0.1 eV of the edge, that vertical distance falls to about 7.14 eV."]}, "run_times": {"this_property": ["r²SCAN single point with band energies, 2 runs (8 atoms, 98 k-points): 8 s (bands at 90 k-points) and 10 s (bands at 196 k-points) on 4 vCPUs (Intel Xeon).", "r²SCAN single point with band energies, 3 runs (8 atoms, 98 k-points): from 5 s (bands at 320 k-points) to 11 s (bands at 301 k-points) on 16 vCPUs, summing to 21 s.", "BoltzTraP2, band interpolation and Boltzmann transport (8 atoms, 3 bands, 547 irreducible k-points): 10 s on 4 vCPUs (AMD EPYC).", "Together these used 7.5 vCPU-minutes."]}}